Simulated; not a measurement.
{"formula": "ZnV2O6", "space_group": "P-31m", "property": "Bader charges", "method": {"name": "r²SCAN, with Bader's analysis of the density", "program": "our DFT code", "known_error": "In our tests on over 100 crystals, our DFT code's and VASP's mean charges of an element differed by 0.01 e in the median, and by about 0.3 e at most, in perchlorates, where our DFT code's match a calculation with all the electrons."}, "notes": ["A Bader charge is not an oxidation state: in a salt it's usually smaller, and in an alloy it also counts how the atoms share the space.", "Our own script averages the atoms' charges, and gives any maximum of the density on a bond between two like atoms of a non-metal or metalloid to those atoms.", "The remaining notes are on the crystal's structure and ground state.", "The gap in r²SCAN is typically 20 to 30% too narrow, by our tests."], "caution": "The crystal's structure or ground state is in some doubt; see the notes after the results.", "structure": {"cell": {"a": 4.834, "c": 4.436}, "sites": [["Zn", "1a", 0, 0, 0], ["V", "2d", "1/3", "2/3", 0.5], ["O", "6k", 0.3564, 0, 0.2703]], "relaxed_in": "r²SCAN", "starting_structure": "a calculated one from the Open Quantum Materials Database"}, "values": {"mean_charges_e": {"Zn": 1.48, "V": 2.36, "O": -1.03}, "mean_basin_volumes_Å3": {"Zn": 8.7, "V": 6.1, "O": 11.5}}, "ground_state": {"method": "r²SCAN", "program": "our DFT code", "energy_above_hull_meV_per_atom": 99, "magnetic_order": "none"}, "notes_on_the_results": {"notes": ["The remaining notes are on the crystal's structure and ground state.", "Another structure of this formula, one from the Materials Project in space group C2/m, lies 93 meV per atom below the crystal."]}, "run_times": {"this_property": ["Our DFT code, r²SCAN single point with Bader charges (9 atoms, 576 k-points): 11 s on 4 vCPUs (AMD EPYC)."]}}